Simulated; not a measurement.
{"formula": "NaIO3", "space_group": "Pnma", "property": "Seebeck coefficient against doping and temperature", "of": {"carriers": "holes"}, "method": {"name": "Boltzmann equation at a constant relaxation time, on r²SCAN's bands with spin–orbit coupling", "program": "The DFT code and BoltzTraP2 26.3.1", "known_error": "In our only tests with gaps over 1 eV in r²SCAN, on three oxides and TiCoSb, whose gaps reach 2.2 eV, it fell short of all 14 measured coefficients, typically by a third. Our checks add no k-points between the lines that a note describes, so a value can occasionally be off by several times what they show, above all where many bands cross near an edge, as in a supercell."}, "notes": ["Each mass is that of one parabolic band with as many holes and the same conductivity or Seebeck coefficient.", "The values without an axis are for grains of all orientations side by side.", "While one sign of carrier conducts, the coefficient depends on how the relaxation time changes with energy, and not on its length. The second set of values has scattering in proportion to the density of states, which in doped crystals missed measurements by more, nearly always falling short, and sometimes had the wrong sign.", "Doping only moves the Fermi level in the static crystal's bands, which is crude at 10²¹ per cm³. Phonon drag and polarons are left out, and whether the crystal can be so doped or so heated isn't calculated.", "The remaining notes are on the crystal's structure and ground state.", "The gap in r²SCAN is typically 20 to 30% too narrow, by our tests."], "caution": "Some of these results are doubtful; see the notes after them.", "structure": {"cell": {"a": 6.4, "b": 8.066, "c": 5.726}, "sites": [["Na", "4a", 0, 0, 0], ["I", "4c", 0.0108, 0.25, 0.4887], ["O", "4c", 0.0938, 0.25, 0.7904], ["O", "8d", 0.1654, 0.0823, 0.3643]], "relaxed_in": "r²SCAN", "starting_structure": "a measured one from the Crystallography Open Database"}, "values": {"net_doping_per_cm3": [1e+18, 1e+19, 1e+20, 1e+21], "seebeck_coefficient_microvolt_per_K": {"300 K": [662, 464, 270, 104], "600 K": [763, 565, 368, 184], "900 K": [823, 625, 427, 235]}, "seebeck_coefficient_with_scattering_by_density_of_states_microvolt_per_K": {"300 K": [602, 404, 211, 55], "600 K": [695, 497, 300, 113], "900 K": [755, 557, 359, 167]}, "seebeck_coefficient_by_axis_microvolt_per_K": {"a": {"300 K": [668, 470, 276, 107], "600 K": [759, 561, 364, 175], "900 K": [810, 612, 414, 220]}, "b": {"300 K": [638, 440, 246, 101], "600 K": [801, 603, 408, 243], "900 K": [884, 686, 489, 300]}, "c": {"300 K": [663, 465, 271, 100], "600 K": [752, 554, 356, 168], "900 K": [804, 606, 408, 214]}}, "conductivity_over_relaxation_time_1e18_per_ohm_m_s": {"300 K": [0.011, 0.11, 1.1, 9.1], "600 K": [0.0076, 0.076, 0.74, 6.5], "900 K": [0.0052, 0.052, 0.51, 4.7]}, "conductivity_over_relaxation_time_by_axis_1e18_per_ohm_m_s": {"a": {"300 K": [0.015, 0.15, 1.5, 13], "600 K": [0.011, 0.1, 1.0, 9.0], "900 K": [0.0069, 0.069, 0.68, 6.1]}, "b": {"300 K": [0.0053, 0.053, 0.5, 3.3], "600 K": [0.0036, 0.036, 0.36, 3.2], "900 K": [0.0032, 0.032, 0.32, 3.1]}, "c": {"300 K": [0.013, 0.13, 1.3, 11], "600 K": [0.0086, 0.085, 0.84, 7.1], "900 K": [0.0054, 0.054, 0.54, 4.8]}}, "fermi_level_below_the_valence_band_top_eV": {"300 K": [-0.14, -0.08, -0.01, 0.08], "600 K": [-0.34, -0.22, -0.1, 0.03], "900 K": [-0.58, -0.4, -0.22, -0.03]}, "conductivity_mass_in_electron_masses": {"300 K": [2.5, 2.5, 2.6, 3.1], "600 K": [3.7, 3.7, 3.8, 4.4], "900 K": [5.5, 5.5, 5.5, 6.0]}, "seebeck_mass_in_electron_masses": {"300 K": [3.7, 3.7, 3.7, 3.8], "600 K": [4.0, 4.0, 4.1, 4.2], "900 K": [4.3, 4.3, 4.3, 4.3]}, "highest_power_factor_over_relaxation_time_1e10_W_per_m_K2_s": {"300 K": 11, "600 K": 22, "900 K": 26}, "doping_at_that_power_factor_per_cm3": {"300 K": 5e+20, "600 K": 1e+21, "900 K": 1e+21}, "seebeck_coefficient_at_that_power_factor_microvolt_per_K": {"300 K": 153, "600 K": 184, "900 K": 235}, "gap_of_these_bands_eV": 4.14}, "ground_state": {"method": "r²SCAN", "program": "dft", "energy_above_hull_meV_per_atom": 0, "magnetic_order": "none"}, "notes_on_the_results": {"notes": ["The bands have a gap of 4.14 eV, against a gap of 4.19 eV without spin–orbit coupling.", "Within 0.3 eV of their top, the valence bands have maxima at the zone-boundary point k = (0, 0.5, 0) (one valley, shared by 2 bands), at Γ (one valley, 0.16 eV lower), at Γ (one valley, 0.18 eV lower), at the zone-boundary point k = (0.5, 0, 0) (one valley, 0.19 eV lower) and further off at other points. Here k is in the reciprocal axes of the conventional cell. Valleys with a barrier of under 15 meV between them count as one. Where two bands cross, the interpolation can make the crossing look like a valley.", "The sums count the calculated bands' states within 1.2 eV of the band edges, with BoltzTraP2's limit on the Fermi function's argument (fd._FD_XMAX) set to 60. For the second set, our script finds the mean squared velocity at each energy in bins of 0.005 meV, on up to eight randomly shifted k-meshes.", "BoltzTraP2 interpolated the bands from 243 k-points that symmetry leaves distinct, and misses further points near the edges by about 1 meV. The crystal's lattice planes lie up to 8.1 Å apart, so each k-point near a band edge was put on a line of 16 across the zone, at right angles to those planes. As a check, the sums were repeated with lines of half as many, and with a Fourier series that is smoother from one line to the next, each time with other random shifts. That changes the given tables of Seebeck coefficients and conductivities by 5% or less, with a coefficient's size taken as at least 86 μV/K and at most 500.", "The highest power factor is sought among the dopings of 10¹⁷ to 10²¹ per cm³ that give the coefficient the carriers' own sign, and leave the Fermi level within 0.5 eV of the gap. At 600 and 900 K it is still rising at one of those limits."]}, "run_times": {"this_property": ["r²SCAN+SOC single point with band energies, 2 runs (20 atoms, 36 k-points): 15 s (bands at 36 k-points) and 65 s (bands at 83 k-points) on 16 vCPUs.", "r²SCAN+SOC single point with band energies (20 atoms, 36 k-points, bands at 170 k-points): 8.0 min on 16 vCPUs (Intel Xeon).", "BoltzTraP2, band interpolation and Boltzmann transport, 3 runs (20 atoms, 21 bands): from 22 s to 28 s (both of those: 243 irreducible k-points) on 4 vCPUs (AMD EPYC), summing to 76 s.", "BoltzTraP2, band interpolation and search for valleys (20 atoms, 21 bands, 79 irreducible k-points): 2 s on 4 vCPUs (AMD EPYC).", "Together these used 2.6 vCPU-hours."]}}